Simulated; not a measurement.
{"formula": "BiGaWO6", "space_group": "P-31c", "property": "electric field gradients and quadrupole couplings", "method": {"name": "r²SCAN", "program": "dft", "known_error": "In our tests on 74 crystals, 83 quadrupole couplings of various elements lay typically 10% from the measured ones, and within 25% four times in five, though small ones can be far off."}, "notes": ["The gradients are for atoms at rest. Vzz is the tensor's principal value of largest size. A coupling is the size of eQVzz/h, for the isotope's tabulated quadrupole moment Q (Stone, IAEA, INDC(NDS)-0833, 2021, and for Bi arXiv:2503.19488). The gradients are calculated with harder PAW data than usual, which can change the gradients at elements other than Bi by about a tenth.", "Spin–orbit coupling is left out, which can move the gradients at and beside Bi and W. In our tests it moved some heavy elements' by next to nothing, and Bi's in Bi₂Se₃ by over half.", "The remaining notes are on the crystal's structure and ground state.", "The gap in r²SCAN is typically 20 to 30% too narrow, by our tests.", "With spin–orbit coupling a gap in r²SCAN is usually too narrow, so it needn't be nearer the real one than the gap without."], "structure": {"cell": {"a": 5.157, "c": 9.907}, "sites": [["Bi", "2b", 0, 0, 0], ["Ga", "2c", "1/3", "2/3", 0.25], ["W", "2d", "2/3", "1/3", 0.25], ["O", "12i", 0.0078, 0.3763, 0.642]], "relaxed_in": "r²SCAN", "starting_structure": "a calculated one from the Alexandria database"}, "values": {"sites": {"Bi": {"Vzz_1e21_V_per_m2": -6.27, "asymmetry": 0.0, "Vzz_axis": "along c", "isotope": "209Bi", "quadrupole_coupling_size_MHz": 64.0, "highest_NQR_line_MHz": 10.7}, "Ga": {"Vzz_1e21_V_per_m2": 0.34, "asymmetry": 0.0, "isotope": "69Ga", "quadrupole_coupling_size_MHz": 1.4, "highest_NQR_line_MHz": 0.699}, "W": {"Vzz_1e21_V_per_m2": 7.88, "asymmetry": 0.0}, "O": {"Vzz_1e21_V_per_m2": -3.37, "asymmetry": 0.68, "isotope": "17O", "quadrupole_coupling_size_MHz": 2.08, "highest_NQR_line_MHz": 0.581}}}, "ground_state": {"method": "r²SCAN", "program": "dft", "energy_above_hull_meV_per_atom": 57, "magnetic_order": "none"}, "notes_on_the_results": {"notes": ["By Löwdin's projections, Bi's p orbital along the axis of Vzz holds 0.48 electrons, and the two across it 0.46 each on average. These counts move charge from anions to cations, so they compare only between sites with like neighbours, and to about 0.03 electron. In our tests an imbalance of under 0.2 electron followed the gradient poorly."]}, "run_times": {"this_property": ["r²SCAN single point with electric field gradients (18 atoms, 196 k-points, 800 eV cutoff): 42 s on 4 vCPUs (AMD EPYC).", "r²SCAN single point (18 atoms, 196 k-points): 18 s on 4 vCPUs (AMD EPYC).", "Together these used 4.0 vCPU-minutes."]}}